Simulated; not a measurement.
{"formula": "Ba2FeWO6", "space_group": "R-3m", "property": "orbital make-up of the electronic states", "method": {"name": "r²SCAN+U (U = 2.5 eV on Fe and 3 eV on W), with Löwdin's projections of the states", "program": "our DFT code", "known_error": "In our tests on eleven compounds of Cr to Ni, VASP's U, which acts on other orbitals than our DFT code's, gave the d states 1 to 9 points more of the valence edge, in one made the lowest empty state another band's, and moved the d states' centre up by up to 0.4 eV and the anion's p down by up to 0.6 in the five where those were compared, while another choice of orbitals often changes a share by 10 to 60% of itself."}, "notes": ["Our DFT code projects the states on free atoms' orbitals, made orthogonal by Löwdin's method, and our own script averages over energy, so counts and shares are approximate.", "A shell's centre is the mean energy of the middle 80% of its filled states, over all its element's atoms, and its marks are the means around their 10% and 90% points. Its count includes its share of the bonds, so a formally empty shell has one too.", "What a shell has below the lowest energy that is counted, as in the 2s bands of N, O and F, is left out, so its count can be short.", "Energies are from the valence-band top, and states are counted down to −12 eV, or −17 for Ba 5p. A shell may have gaps between its marks, so its centre is a mean and needn't be a level. Weight in a distant band can pull a mark far out, and the centre too.", "The U lowers the filled states of the shell that it acts on and raises the empty ones, so these figures depend on its size.", "The shares of the highest filled and the lowest empty state are means over any states that are degenerate with them. Those within 0.3 eV can differ, since a flatter band nearby can outweigh that state.", "The rest of the states lies in shells that aren't named, such as most elements' outer s, or in no orbital, as between the atoms. Most metals' empty p shells aren't projected on, so their neighbours' counts and shares take in part of that weight.", "The empty d shell of Ba is projected on for the shares, and not for the counts.", "The d shell of Ba is wide enough to take in part of the neighbours' states, so its weight in the filled states can be too high.", "These states are calculated without spin–orbit coupling, which would split Ba 5p and W 5d.", "The remaining notes are on the crystal's structure and ground state.", "In our tests on oxides, the gap in r²SCAN with a U missed measured ones by 0.5 eV on average, and was about as often too wide as too narrow.", "r²SCAN+U can choose the wrong magnetic order, or give one to a crystal that really has none."], "caution": "The crystal's structure or ground state is in some doubt; see the notes after the results.", "structure": {"cell": {"a": 5.86, "c": 28.261}, "sites": [["Ba", "6c", 0, 0, 0.1287], ["Ba", "6c", 0, 0, 0.283], ["Fe", "6c", 0, 0, 0.4063], ["W", "3a", 0, 0, 0], ["W", "3b", 0, 0, 0.5], ["O", "18h", 0.1555, 0.8445, 0.0389], ["O", "18h", 0.1554, 0.8446, 0.4602]], "relaxed_in": "r²SCAN+U (U = 2.5 eV on Fe and 3 eV on W)", "starting_structure": "a calculated one from the Alexandria database"}, "values": {"filled_shells": {"Ba 5p": {"electrons_per_atom": 5.9, "centre_eV": -12.2, "lower_mark_eV": -12.4, "upper_mark_eV": -11.2}, "Fe 3d": {"electrons_per_atom": 6.1, "centre_eV": -3.93, "lower_mark_eV": -6.4, "upper_mark_eV": -0.6}, "W 5d": {"electrons_per_atom": 3.0, "centre_eV": -5.63, "lower_mark_eV": -6.7, "upper_mark_eV": -4.1}, "O 2p": {"electrons_per_atom": 5.1, "centre_eV": -3.67, "lower_mark_eV": -6.1, "upper_mark_eV": -1.9}}, "shares_within_0.3_eV_of_the_valence_band_top_percent": {"Fe 3d": 72, "O 2p": 21, "W 5d": 4, "Ba 5d": 1, "the rest": 2}, "shares_within_0.3_eV_of_the_conduction_band_bottom_percent": {"W 5d": 53, "O 2p": 19, "Fe 3d": 16, "Ba 5d": 8, "the rest": 5}, "shares_of_the_highest_filled_state_percent": {"Fe 3d": 72, "O 2p": 23, "W 5d": 3, "the rest": 2}, "shares_of_the_lowest_empty_state_percent": {"W 5d": 47, "Fe 3d": 25, "O 2p": 14, "Ba 5d": 9, "the rest": 4}}, "ground_state": {"method": "r²SCAN+U", "program": "our DFT code", "energy_above_hull_meV_per_atom": 41, "magnetic_order": "antiferromagnetic"}, "notes_on_the_results": {"notes": ["The highest energy at which Ba 5p holds most of the states is −11.87 eV, and the next band begins 4.70 eV above that.", "The remaining notes are on the crystal's structure and ground state.", "The crystal lies 41 meV per atom above another structure of this formula, one from the Materials Project in space group C2/c.", "The electrons with a U may settle in several states, and this is the lowest that a search found in this cell."]}, "run_times": {"this_property": ["Our DFT code, r²SCAN+U single point with density of states, 2 runs (40 atoms, 45 k-points, 360-point k-mesh for the density of states, spin-polarised): 5.4 to 5.5 min each on 16 vCPUs (AMD EPYC).", "Of these, the runs added for the analysis of the shells (methods run: r²SCAN+U) used 87 vCPU-minutes.", "Of these, the runs added for the analysis of the band edges (methods run: r²SCAN+U) used 88 vCPU-minutes.", "A calculation may also rest on runs that weren't added for it."]}}